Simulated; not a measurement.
{"formula": "Hf3TiN4", "space_group": "R-3m", "property": "shifts of the vibrations at Γ with pressure", "method": {"name": "harmonic modes at Γ, from force constants by perturbation theory in r²SCAN, in cells with 2% less and more volume, with the shape and atoms relaxed", "program": "The DFT code, with our own scripts for the modes and their slopes", "known_error": "In our only test on a metal, Sb, the slope was nearly twice the measured one, while in 14 insulators without moments, half of 62 measured slopes, all under 10 cm⁻¹ per GPa, were met within 0.4."}, "notes": ["A Grüneisen parameter is −d ln ν/d ln V, and a slope is that times the frequency over the bulk modulus, both at zero pressure and 0 K.", "In our tests, two codes' Grüneisen parameters differed by up to 0.15 for lines above 170 cm⁻¹, and mostly by up to 0.4 for those from 90 to 150, and none under 90 was compared. For a line near 90 cm⁻¹ that pressure softens fast, they were −5.9 and −4.4.", "In our tests on 20 non-magnetic metals in r²SCAN, 1.5 times the k-points along each axis changed the highest line's Grüneisen parameter by 3% or less in 18, and by 10 and 14% in the other two.", "The k-points can move a metal's low modes far: in our tests a denser mesh raised one by half in one metal, and made a large imaginary one real in another.", "The values leave out spin–orbit coupling."], "caution": "Some of these results are doubtful; see the notes after them.", "values": {"highest_mode_slope_cm-1_per_GPa": 3.2, "highest_mode_gruneisen_parameter": 1.67, "least_gruneisen_parameter_of_modes_from_50_cm-1": 1.5, "modes": [{"frequency_cm-1": 94, "symmetry": "Eg", "allowed_in": "Raman", "gruneisen_parameter": 2.3, "slope_cm-1_per_GPa": 0.8, "kinetic_energy_and_motion": "Hf 97%"}, {"frequency_cm-1": 108, "symmetry": "Eu", "allowed_in": "infrared", "gruneisen_parameter": 2.2, "slope_cm-1_per_GPa": 0.9, "kinetic_energy_and_motion": "Hf 96%"}, {"frequency_cm-1": 146, "symmetry": "A2u", "allowed_in": "infrared", "gruneisen_parameter": 2.2, "slope_cm-1_per_GPa": 1.1, "kinetic_energy_and_motion": "Hf 98%"}, {"frequency_cm-1": 151, "symmetry": "A1g", "allowed_in": "Raman", "gruneisen_parameter": 1.5, "slope_cm-1_per_GPa": 0.8, "kinetic_energy_and_motion": "Hf 98%"}, {"frequency_cm-1": 171, "symmetry": "Eu", "allowed_in": "infrared", "gruneisen_parameter": 2.38, "slope_cm-1_per_GPa": 1.5, "kinetic_energy_and_motion": "Ti 82%"}, {"frequency_cm-1": 233, "symmetry": "A2u", "allowed_in": "infrared", "gruneisen_parameter": 2.08, "slope_cm-1_per_GPa": 1.8, "kinetic_energy_and_motion": "Ti 87%"}, {"frequency_cm-1": 480, "symmetry": "A2u", "allowed_in": "infrared", "gruneisen_parameter": 1.87, "slope_cm-1_per_GPa": 3.2, "kinetic_energy_and_motion": "N 92%"}, {"frequency_cm-1": 497, "symmetry": "Eu", "allowed_in": "infrared", "gruneisen_parameter": 1.95, "slope_cm-1_per_GPa": 3.5, "kinetic_energy_and_motion": "N 90%; stretches Hf–N"}, {"frequency_cm-1": 504, "symmetry": "A1g", "allowed_in": "Raman", "gruneisen_parameter": 1.91, "slope_cm-1_per_GPa": 3.5, "kinetic_energy_and_motion": "N 98%; stretches Hf–N"}, {"frequency_cm-1": 507, "symmetry": "Eg", "allowed_in": "Raman", "gruneisen_parameter": 1.9, "slope_cm-1_per_GPa": 3.5, "kinetic_energy_and_motion": "N 97%; stretches Hf–N"}, {"frequency_cm-1": 515, "symmetry": "A2u", "allowed_in": "infrared", "gruneisen_parameter": 1.79, "slope_cm-1_per_GPa": 3.3, "kinetic_energy_and_motion": "N 97%; stretches Hf–N"}, {"frequency_cm-1": 532, "symmetry": "Eg", "allowed_in": "Raman", "gruneisen_parameter": 1.69, "slope_cm-1_per_GPa": 3.2, "kinetic_energy_and_motion": "N 100%; stretches Hf–N"}, {"frequency_cm-1": 533, "symmetry": "Eu", "allowed_in": "infrared", "gruneisen_parameter": 1.7, "slope_cm-1_per_GPa": 3.3, "kinetic_energy_and_motion": "N 95%; stretches Hf–N"}, {"frequency_cm-1": 537, "symmetry": "A1g", "allowed_in": "Raman", "gruneisen_parameter": 1.67, "slope_cm-1_per_GPa": 3.2, "kinetic_energy_and_motion": "N 100%; stretches Hf–N"}], "bulk_modulus_GPa": 277, "percent_change_of_axes_for_1_percent_of_volume": {"a": 0.33, "c": 0.34}}, "structure": {"cell": {"a": 3.161, "c": 30.784}, "sites": [["Hf", "3a", 0, 0, 0], ["Hf", "6c", 0, 0, 0.2471], ["Ti", "3b", 0, 0, 0.5], ["N", "6c", 0, 0, 0.1274], ["N", "6c", 0, 0, 0.3764]], "relaxed_in": "r²SCAN", "starting_structure": "a calculated one from the Alexandria database"}, "ground_state": {"method": "r²SCAN", "program": "dft", "energy_above_hull_meV_per_atom": 43, "magnetic_order": "none"}, "notes_on_the_results": {"notes": ["If it's really a metal, free electrons largely hide the infrared lines.", "A separate calculation of its harmonic spectrum, by frozen waves, found no imaginary mode at its own wavevectors."]}, "run_times": {"this_property": ["r²SCAN relaxation in a fixed cell, 5 runs (8 atoms, 1,024 k-points): from 9 s (3 steps) to 15 s (4 steps) on 16 vCPUs (AMD EPYC), summing to 60 s.", "r²SCAN DFPT Γ-point phonons with their ground state, 3 runs (8 atoms, 1,024 k-points): 18 to 23 min each on 16 vCPUs (AMD EPYC), summing to 63 min.", "Together these used 17 vCPU-hours."]}}